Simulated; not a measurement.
{"formula": "Nb5S8", "space_group": "P312", "property": "band gap", "method": {"name": "HSE06, without phonons or spin–orbit coupling", "program": "our DFT code", "known_error": "In our tests HSE06 left no gap in two magnets that are measured to have one of about 1 eV or more."}, "notes": ["The calculation keeps the crystal's symmetry, so it could miss a gap that needs orbitals or charges to order, or atoms to pair.", "Spin–orbit coupling, which is left out, can open a gap in a partly filled 4d or 5d shell.", "The remaining notes are on the crystal's structure and ground state.", "r²SCAN+rVV10 can give a metal moments that are too large, or that the real one lacks, and can choose the wrong order."], "caution": "The crystal's structure or ground state is in some doubt; see the notes after the results.", "values": {"band_gap_eV": 0.0}, "structure": {"cell": {"a": 5.78, "c": 24.923}, "sites": [["Nb", "1a", 0, 0, 0], ["Nb", "2g", 0, 0, 0.1278], ["Nb", "2g", 0, 0, 0.3805], ["Nb", "2h", "1/3", "2/3", 0.1261], ["Nb", "2h", "1/3", "2/3", 0.2544], ["Nb", "2h", "1/3", "2/3", 0.3815], ["Nb", "2i", "2/3", "1/3", 0.1269], ["Nb", "2i", "2/3", "1/3", 0.3805], ["S", "6l", 0.0001, 0.3333, 0.6829], ["S", "6l", 0.3334, 0.0014, 0.5574], ["S", "6l", 0.3349, 0.0011, 0.0639], ["S", "6l", 0.3349, 0.0021, 0.1901]], "relaxed_in": "r²SCAN+rVV10", "starting_structure": "a calculated one from the Materials Project"}, "ground_state": {"method": "r²SCAN+rVV10", "program": "our DFT code", "energy_above_hull_meV_per_atom": 12, "band_gap_eV": 0.0, "magnetic_order": "ferrimagnetic", "kind_of_order_is_decided_in_this_method": false}, "notes_on_the_results": {"notes": ["Neither spin has a gap at the Fermi level in HSE06.", "The remaining notes are on the crystal's structure and ground state.", "An estimate puts this formula's other structure higher. It rests on a stored DFT result in ABINIT's r²SCAN, shifted by a fit to the scale of our DFT code's r²SCAN+rVV10. Only the shift depends on a structure that a learned potential relaxed.", "The magnetic order is undecided, since the lowest states are too close to rank with confidence."]}, "run_times": {"this_property": ["Our DFT code, HSE06 single point with band energies, 2 runs (39 atoms, 25 k-points, bands at 6 k-points, spin-polarised): 12 to 15 min each on 32 vCPUs (AMD EPYC).", "Our DFT code, PBEsol+U single point, 2 runs (39 atoms, 9 k-points, spin-polarised): 53 s to 14 min each on 4 vCPUs (Intel Xeon).", "Our DFT code, PBEsol+U single point (39 atoms, 9 k-points, spin-polarised): 4 s on one H100 GPU.", "Our DFT code, PBEsol+U search for the lowest filling of the orbitals (39 atoms, 9 k-points, spin-polarised, light settings): 4.6 min on 4 vCPUs (AMD EPYC 9R45).", "Our DFT code, PBEsol+U single point, 3 runs (39 atoms, 9 k-points, spin-polarised): 1.9 to 11 min each on 4 vCPUs, summing to 16 min.", "Together these used 16 vCPU-hours and 4 s of an H100."]}}